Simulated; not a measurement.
{"material": "amorphous Si₀.₈Hf₀.₂O₂ on Ge₇Sn", "family": "amorphous insulators on silicon, germanium and other cubic channels", "design": {"channel": "Ge7Sn", "host": "Si", "guest": "Hf", "share": 0.2, "nitrogen": 0}, "what": "one periodic stack of amorphous Si₀.₈Hf₀.₂O₂ and Ge₇Sn(001), with two interfaces", "formula": "Hf10Sn12Ge76O116Si40", "method": "A stack is periodic, with two abrupt interfaces on Ge₇Sn(001), and has no native oxide, interlayer, hydrogen or fixed charge. The insulator has just enough extra anions to take the electrons of the faces' cut bonds. The channel is an unstrained, ordered cell of eight atoms, and not a random alloy. The insulator was melted and quenched between the faces by the learned potential PET-MAD, with every mass set to 25 u, under restraints that keep the channel whole, its back bonds free of anions, the anions apart and the film unpolarised. Then r²SCAN relaxed it for up to about eight steps at one k-point, with the channel's inner planes held, and lined up the two sides by the potentials at their atoms. The insulator's edges are medians over 6 cells of the glass alone, which PET-MAD quenched and r²SCAN relaxed. They are from PBE0 with 1/ε∞ of exact exchange, in one snapshot of PET-MAD's zero-point and 300 K vibrations. The channel's edges are HSE06's at r²SCAN's lattice, with the valence edge raised as spin–orbit coupling raises r²SCAN's. The code is our DFT code, but for the channel's lattice and spin–orbit shift and the glass's ε∞, which are VASP's.", "check_against_measurements": {"summary": "This method failed its check, against internal photoemission from one group on 12 channels and photoemission from seven groups on silicon. Between channels, a change in the insulator's conduction edge over the channel's valence edge was 0.68 eV off (root mean square), where 0.5 was allowed and predicting no change gives 0.70. A change of insulator was 0.69 eV off for electrons, against 0.64, and 0.87 for holes, against 0.92. Without silica, both were about twice as far off as predicting no change. Against internal photoemission, the conduction edges of insulators other than silica lay 0.5 eV too low on silicon, on average, and 0.5 eV too high on germanium. Barriers for holes were 0.7 eV too high on average, and Al₂O₃'s and HfO₂'s on silicon 0.9 to 2.3 eV too high. Nine of the alloy channels weren't compared, SiGe among them. The channel's gap, which the barrier for electrons subtracts, is unchecked, as are the density, the permittivity and the bonds.", "properties": {}}, "caveats": ["The potential feels no long-range field, and it sets where the ions near the interface end up, and so the interface's dipole. Melting eight pairs again in r²SCAN moved their mean barriers by up to 0.7 eV, and the standard errors leave that out.", "A stack has a gap if r²SCAN gives it over 0.3 eV at its one k-point. The others are averaged in, and the mean is unsound if they are the majority.", "By our own rule, a cell is partly crystallised if its cations' strongest Bragg peak is over half a perfect crystal's. Glassy ones have 0.15 to 0.4 of it, and some lie between.", "The hybrid's gaps of these glasses can miss those of real films by about 2 eV either way. Silica's is 9.9 eV against a measured 8.9 (Afanas'ev and Stesmans, 2000)."], "caution": "Some of these results are doubtful; see the notes after them.", "this_stack": {"electron_barrier_ev": 4.568, "hole_barrier_ev": 4.369, "r2scan_gap_at_one_k_point_ev": 0.434}, "mean_of_all_stacks": {"electron_barrier_ev": 4.623, "hole_barrier_ev": 4.314, "percent_with_a_gap": 90.0}, "partly_crystallised": false, "strongest_bragg_peak_of_the_cations": 0.253, "mean_atom_of_the_channel_faces": {"bonds_to_insulator_anions": 1.938, "bonds_to_insulator_cations": 0.0, "bonds_along_the_face": 0.125, "share_with_under_four_bonds": 0.0}, "largest_force_left_ev_angstrom": 0.339, "quench_ps": 13.8, "structure_from_learned_potential": {"lattice_angstrom": [[11.592, 0.0, 0.0], [0.0, 11.592, 0.0], [0.0, 0.0, 34.264]], "sites_fractional": [["Ge", 0.0577, 0.0216, 0.4248], ["Ge", 0.2229, 0.2575, 0.4265], ["Ge", 0.9918, 0.4948, 0.4105], ["Ge", 0.2775, 0.7756, 0.4338], ["Ge", 0.4797, 0.9836, 0.4292], ["Ge", 0.8042, 0.2887, 0.4296], ["Ge", 0.5823, 0.5274, 0.4298], ["Ge", 0.6967, 0.7277, 0.4356], ["Ge", 0.123, 0.3713, 0.3751], ["Sn", 0.3788, 0.1393, 0.3855], ["Ge", 0.1522, 0.8786, 0.3818], ["Sn", 0.3896, 0.6123, 0.3926], ["Ge", 0.6515, 0.3816, 0.3827], ["Sn", 0.8831, 0.1167, 0.3864], ["Ge", 0.6192, 0.8711, 0.3853], ["Sn", 0.8618, 0.6539, 0.3805], ["Ge", 0.9989, 0.2458, 0.3371], ["Ge", 0.2586, 0.007, 0.338], ["Ge", 0.0148, 0.7648, 0.3397], ["Ge", 0.2542, 0.5006, 0.3404], ["Ge", 0.5141, 0.2617, 0.3412], ["Ge", 0.7445, 0.9942, 0.3417], ["Ge", 0.499, 0.7484, 0.3412], ["Ge", 0.7556, 0.5033, 0.3362], ["Ge", 0.125, 0.125, 0.2974], ["Ge", 0.375, 0.375, 0.2974], ["Ge", 0.125, 0.625, 0.2974], ["Ge", 0.375, 0.875, 0.2974], ["Ge", 0.625, 0.125, 0.2974], ["Ge", 0.875, 0.375, 0.2974], ["Ge", 0.625, 0.625, 0.2974], ["Ge", 0.875, 0.875, 0.2974], ["Ge", 0.0041, 0.9959, 0.2565], ["Ge", 0.2459, 0.2541, 0.2565], ["Ge", 0.0041, 0.4959, 0.2565], ["Ge", 0.2459, 0.7541, 0.2565], ["Ge", 0.5041, 0.9959, 0.2565], ["Ge", 0.7459, 0.2541, 0.2565], ["Ge", 0.5041, 0.4959, 0.2565], ["Ge", 0.7459, 0.7541, 0.2565], ["Ge", 0.125, 0.375, 0.2128], ["Sn", 0.375, 0.125, 0.2128], ["Ge", 0.125, 0.875, 0.2128], ["Sn", 0.375, 0.625, 0.2128], ["Ge", 0.625, 0.375, 0.2128], ["Sn", 0.875, 0.125, 0.2128], ["Ge", 0.625, 0.875, 0.2128], ["Sn", 0.875, 0.625, 0.2128], ["Ge", 0.0041, 0.2541, 0.1692], ["Ge", 0.2459, 0.9959, 0.1692], ["Ge", 0.0041, 0.7541, 0.1692], ["Ge", 0.2459, 0.4959, 0.1692], ["Ge", 0.5041, 0.2541, 0.1692], ["Ge", 0.7459, 0.9959, 0.1692], ["Ge", 0.5041, 0.7541, 0.1692], ["Ge", 0.7459, 0.4959, 0.1692], ["Ge", 0.125, 0.125, 0.1283], ["Ge", 0.375, 0.375, 0.1283], ["Ge", 0.125, 0.625, 0.1283], ["Ge", 0.375, 0.875, 0.1283], ["Ge", 0.625, 0.125, 0.1283], ["Ge", 0.875, 0.375, 0.1283], ["Ge", 0.625, 0.625, 0.1283], ["Ge", 0.875, 0.875, 0.1283], ["Ge", 0.9943, 0.0053, 0.0877], ["Ge", 0.2429, 0.2583, 0.0859], ["Ge", 0.0009, 0.5002, 0.0919], ["Ge", 0.252, 0.7525, 0.0846], ["Ge", 0.5176, 0.9817, 0.0863], ["Ge", 0.7436, 0.2488, 0.0865], ["Ge", 0.4926, 0.5027, 0.0845], ["Ge", 0.7434, 0.7595, 0.0886], ["Ge", 0.1147, 0.3942, 0.0467], ["Sn", 0.3805, 0.1144, 0.0496], ["Ge", 0.1155, 0.8795, 0.0493], ["Sn", 0.3801, 0.6352, 0.0315], ["Ge", 0.6116, 0.3662, 0.0466], ["Sn", 0.8696, 0.1251, 0.0373], ["Ge", 0.6441, 0.8653, 0.036], ["Sn", 0.8748, 0.6289, 0.0494], ["Ge", 0.9599, 0.3111, 0.0046], ["Ge", 0.2304, 0.0051, 0.0083], ["Ge", 0.0022, 0.7583, 0.0057], ["Ge", 0.1911, 0.5426, 0.9989], ["Ge", 0.5072, 0.2288, 0.0021], ["Ge", 0.7999, 0.9527, 0.9862], ["Ge", 0.5803, 0.7029, 0.9881], ["Ge", 0.7456, 0.4868, 0.0125], ["O", 0.6871, 0.468, 0.6538], ["O", 0.7768, 0.6441, 0.6116], ["O", 0.3292, 0.5547, 0.6311], ["O", 0.085, 0.4399, 0.663], ["Hf", 0.6134, 0.4185, 0.7053], ["Si", 0.3068, 0.9046, 0.9255], ["O", 0.1748, 0.1397, 0.9904], ["O", 0.2453, 0.6313, 0.7071], ["Hf", 0.7775, 0.9586, 0.871], ["O", 0.7909, 0.2404, 0.4775], ["O", 0.1595, 0.2997, 0.6118], ["O", 0.9103, 0.8487, 0.975], ["O", 0.8889, 0.0122, 0.7747], ["O", 0.743, 0.0126, 0.9332], ["O", 0.7694, 0.4215, 0.7315], ["O", 0.3783, 0.4185, 0.5295], ["O", 0.3419, 0.1629, 0.8499], ["O", 0.2005, 0.0289, 0.7015], ["O", 0.4168, 0.2492, 0.9626], ["O", 0.5476, 0.0835, 0.4608], ["O", 0.048, 0.7241, 0.8947], ["O", 0.1349, 0.1424, 0.4444], ["Si", 0.8166, 0.3061, 0.75], ["Si", 0.9234, 0.7161, 0.8751], ["Si", 0.8167, 0.7529, 0.6384], ["O", 0.8857, 0.6617, 0.7535], ["Si", 0.7834, 0.7197, 0.7284], ["O", 0.8297, 0.2354, 0.5534], ["Si", 0.6986, 0.1423, 0.708], ["O", 0.4731, 0.5042, 0.6828], ["O", 0.6032, 0.8889, 0.8747], ["Si", 0.6509, 0.2086, 0.8188], ["O", 0.7257, 0.9315, 0.813], ["O", 0.1917, 0.6705, 0.8378], ["O", 0.6201, 0.7561, 0.9407], ["O", 0.837, 0.8159, 0.89], ["Si", 0.3553, 0.7148, 0.7127], ["O", 0.5545, 0.6216, 0.6187], ["O", 0.744, 0.8701, 0.6305], ["O", 0.4759, 0.701, 0.8809], ["O", 0.1828, 0.2943, 0.5359], ["O", 0.5581, 0.4448, 0.7619], ["O", 0.7802, 0.8539, 0.7392], ["Si", 0.915, 0.6197, 0.7968], ["O", 0.2505, 0.9117, 0.968], ["Si", 0.7194, 0.0081, 0.6275], ["O", 0.9071, 0.3988, 0.4394], ["O", 0.8429, 0.7431, 0.455], ["O", 0.1223, 0.9352, 0.6146], ["O", 0.0438, 0.1707, 0.8137], ["O", 0.9396, 0.0029, 0.8536], ["O", 0.5508, 0.1327, 0.9087], ["O", 0.8514, 0.4062, 0.9865], ["Si", 0.1187, 0.6114, 0.4835], ["O", 0.4645, 0.517, 0.8294], ["O", 0.2465, 0.5129, 0.7838], ["Hf", 0.5402, 0.9315, 0.8161], ["O", 0.315, 0.8439, 0.724], ["O", 0.3088, 0.0291, 0.903], ["O", 0.0428, 0.9336, 0.4659], ["O", 0.5493, 0.6043, 0.52], ["Hf", 0.5498, 0.4309, 0.5279], ["O", 0.9498, 0.7995, 0.6339], ["O", 0.0547, 0.1251, 0.7448], ["O", 0.2444, 0.6036, 0.9091], ["O", 0.6054, 0.2456, 0.7048], ["O", 0.4754, 0.0449, 0.5304], ["O", 0.5688, 0.0978, 0.8131], ["Si", 0.0519, 0.2419, 0.7733], ["Si", 0.6588, 0.1325, 0.9378], ["O", 0.12, 0.826, 0.6835], ["O", 0.6516, 0.4642, 0.5754], ["Si", 0.0783, 0.0966, 0.6974], ["O", 0.9953, 0.6483, 0.5027], ["O", 0.0988, 0.5599, 0.4399], ["O", 0.8038, 0.7063, 0.6829], ["O", 0.0341, 0.5516, 0.7978], ["Si", 0.7769, 0.5224, 0.8591], ["Si", 0.5506, 0.7255, 0.7642], ["O", 0.2049, 0.7228, 0.4761], ["O", 0.772, 0.3899, 0.8708], ["O", 0.5631, 0.7152, 0.8123], ["Si", 0.1544, 0.2164, 0.5737], ["O", 0.2046, 0.4402, 0.9627], ["Si", 0.5373, 0.8028, 0.9062], ["Si", 0.0436, 0.8903, 0.6502], ["Si", 0.1174, 0.1818, 0.9499], ["O", 0.7659, 0.6837, 0.5237], ["O", 0.9162, 0.8514, 0.5217], ["O", 0.1197, 0.8965, 0.7586], ["O", 0.0956, 0.6567, 0.9819], ["O", 0.382, 0.3366, 0.7903], ["O", 0.9938, 0.0068, 0.674], ["O", 0.8234, 0.2038, 0.7169], ["O", 0.5974, 0.0176, 0.6052], ["Hf", 0.4883, 0.934, 0.5714], ["O", 0.2384, 0.1059, 0.5776], ["O", 0.5905, 0.4364, 0.4697], ["O", 0.9278, 0.73, 0.8272], ["Si", 0.3007, 0.0325, 0.8532], ["Si", 0.802, 0.2642, 0.8856], ["O", 0.3794, 0.9352, 0.8339], ["O", 0.3193, 0.9005, 0.5772], ["O", 0.3844, 0.3743, 0.8943], ["Si", 0.8122, 0.1562, 0.5145], ["Si", 0.6268, 0.7168, 0.5194], ["O", 0.9369, 0.243, 0.8835], ["O", 0.1659, 0.0103, 0.8421], ["O", 0.1538, 0.4497, 0.8535], ["Si", 0.254, 0.3918, 0.5113], ["O", 0.1146, 0.9539, 0.5385], ["O", 0.6241, 0.1381, 0.9837], ["Si", 0.0568, 0.3166, 0.6441], ["O", 0.7409, 0.2503, 0.7859], ["Si", 0.4515, 0.6005, 0.6488], ["O", 0.2658, 0.3419, 0.4663], ["Si", 0.1591, 0.5445, 0.8187], ["Si", 0.278, 0.3882, 0.7648], ["Si", 0.498, 0.4058, 0.8013], ["O", 0.7374, 0.167, 0.8564], ["O", 0.9259, 0.0749, 0.5094], ["O", 0.433, 0.6696, 0.7492], ["O", 0.6799, 0.0539, 0.7451], ["O", 0.7461, 0.2386, 0.928], ["Si", 0.199, 0.9698, 0.5766], ["O", 0.6168, 0.7816, 0.4761], ["Si", 0.1835, 0.7023, 0.8842], ["Hf", 0.0493, 0.1224, 0.8736], ["O", 0.3738, 0.8875, 0.4505], ["Hf", 0.2443, 0.4913, 0.6765], ["O", 0.6579, 0.6682, 0.741], ["O", 0.7049, 0.0618, 0.6704], ["O", 0.8714, 0.5898, 0.8853], ["Hf", 0.0406, 0.9984, 0.7947], ["O", 0.0807, 0.2203, 0.6779], ["O", 0.2953, 0.3883, 0.7186], ["O", 0.2421, 0.8242, 0.895], ["Si", 0.8995, 0.1912, 0.5918], ["O", 0.6989, 0.0752, 0.518], ["O", 0.0596, 0.0712, 0.9284], ["O", 0.8111, 0.539, 0.8136], ["O", 0.0216, 0.2785, 0.9593], ["O", 0.5446, 0.8652, 0.7631], ["Hf", 0.2325, 0.4334, 0.905], ["O", 0.1779, 0.5113, 0.5096], ["O", 0.6596, 0.5725, 0.9808], ["O", 0.5728, 0.3191, 0.8296], ["Si", 0.5356, 0.6218, 0.8473], ["Si", 0.8804, 0.7301, 0.5016], ["O", 0.4297, 0.7226, 0.6726], ["O", 0.4398, 0.8695, 0.931], ["Si", 0.0017, 0.957, 0.5108], ["O", 0.0268, 0.1572, 0.5752], ["O", 0.5613, 0.2558, 0.5175], ["O", 0.6532, 0.5788, 0.8671], ["O", 0.9302, 0.2897, 0.6246], ["Si", 0.6733, 0.5424, 0.6142], ["O", 0.1974, 0.2384, 0.9142], ["Si", 0.1894, 0.8956, 0.7174], ["O", 0.9468, 0.3259, 0.7659], ["O", 0.5823, 0.8109, 0.5506], ["Si", 0.7634, 0.9632, 0.7666], ["Hf", 0.3936, 0.2106, 0.905], ["O", 0.1711, 0.3036, 0.7727], ["Si", 0.5684, 0.122, 0.507], ["O", 0.828, 0.0797, 0.6078]]}, "structure_after_r2scan": {"lattice_angstrom": [[11.592, 0.0, 0.0], [0.0, 11.592, 0.0], [0.0, 0.0, 34.264]], "sites_fractional": [["Ge", 0.0479, 0.0199, 0.4219], ["Ge", 0.2143, 0.253, 0.4266], ["Ge", 0.9842, 0.4824, 0.4131], ["Ge", 0.2634, 0.7706, 0.4331], ["Ge", 0.4686, 0.9716, 0.428], ["Ge", 0.7885, 0.2865, 0.4276], ["Ge", 0.5675, 0.5227, 0.4286], ["Ge", 0.6753, 0.719, 0.4361], ["Ge", 0.1186, 0.3682, 0.3742], ["Sn", 0.3746, 0.1375, 0.3849], ["Ge", 0.1471, 0.8787, 0.3814], ["Sn", 0.3798, 0.6119, 0.3928], ["Ge", 0.6436, 0.3837, 0.3819], ["Sn", 0.8743, 0.1174, 0.3863], ["Ge", 0.6164, 0.8637, 0.3831], ["Sn", 0.8704, 0.6437, 0.3795], ["Ge", 0.9948, 0.2427, 0.3367], ["Ge", 0.2557, 0.0047, 0.3375], ["Ge", 0.0129, 0.766, 0.339], ["Ge", 0.2506, 0.4988, 0.34], ["Ge", 0.5118, 0.2599, 0.3406], ["Ge", 0.7421, 0.9918, 0.3407], ["Ge", 0.4938, 0.7439, 0.3402], ["Ge", 0.7516, 0.5023, 0.3362], ["Ge", 0.125, 0.125, 0.2974], ["Ge", 0.375, 0.375, 0.2974], ["Ge", 0.125, 0.625, 0.2974], ["Ge", 0.375, 0.875, 0.2974], ["Ge", 0.625, 0.125, 0.2974], ["Ge", 0.875, 0.375, 0.2974], ["Ge", 0.625, 0.625, 0.2974], ["Ge", 0.875, 0.875, 0.2974], ["Ge", 0.0041, 0.9959, 0.2565], ["Ge", 0.2459, 0.2541, 0.2565], ["Ge", 0.0041, 0.4959, 0.2565], ["Ge", 0.2459, 0.7541, 0.2565], ["Ge", 0.5041, 0.9959, 0.2565], ["Ge", 0.7459, 0.2541, 0.2565], ["Ge", 0.5041, 0.4959, 0.2565], ["Ge", 0.7459, 0.7541, 0.2565], ["Ge", 0.125, 0.375, 0.2128], ["Sn", 0.375, 0.125, 0.2128], ["Ge", 0.125, 0.875, 0.2128], ["Sn", 0.375, 0.625, 0.2128], ["Ge", 0.625, 0.375, 0.2128], ["Sn", 0.875, 0.125, 0.2128], ["Ge", 0.625, 0.875, 0.2128], ["Sn", 0.875, 0.625, 0.2128], ["Ge", 0.0041, 0.2541, 0.1692], ["Ge", 0.2459, 0.9959, 0.1692], ["Ge", 0.0041, 0.7541, 0.1692], ["Ge", 0.2459, 0.4959, 0.1692], ["Ge", 0.5041, 0.2541, 0.1692], ["Ge", 0.7459, 0.9959, 0.1692], ["Ge", 0.5041, 0.7541, 0.1692], ["Ge", 0.7459, 0.4959, 0.1692], ["Ge", 0.125, 0.125, 0.1283], ["Ge", 0.375, 0.375, 0.1283], ["Ge", 0.125, 0.625, 0.1283], ["Ge", 0.375, 0.875, 0.1283], ["Ge", 0.625, 0.125, 0.1283], ["Ge", 0.875, 0.375, 0.1283], ["Ge", 0.625, 0.625, 0.1283], ["Ge", 0.875, 0.875, 0.1283], ["Ge", 0.9943, 0.0061, 0.0873], ["Ge", 0.2432, 0.256, 0.0855], ["Ge", 0.0026, 0.498, 0.0914], ["Ge", 0.2528, 0.7546, 0.0849], ["Ge", 0.5118, 0.9861, 0.085], ["Ge", 0.7462, 0.2453, 0.0861], ["Ge", 0.4942, 0.5015, 0.0851], ["Ge", 0.7436, 0.7585, 0.0888], ["Ge", 0.1146, 0.3911, 0.0454], ["Sn", 0.3753, 0.1149, 0.0448], ["Ge", 0.1163, 0.8804, 0.049], ["Sn", 0.3774, 0.6324, 0.0322], ["Ge", 0.6161, 0.3674, 0.0478], ["Sn", 0.8737, 0.1271, 0.0345], ["Ge", 0.639, 0.8613, 0.0365], ["Sn", 0.8739, 0.627, 0.05], ["Ge", 0.9615, 0.3139, 0.0009], ["Ge", 0.2214, 0.0049, 0.0044], ["Ge", 0.9982, 0.758, 0.0072], ["Ge", 0.1873, 0.5455, 0.9999], ["Ge", 0.5127, 0.2349, 0.0032], ["Ge", 0.7935, 0.9485, 0.9898], ["Ge", 0.5716, 0.7012, 0.9889], ["Ge", 0.7464, 0.4888, 0.0121], ["O", 0.6745, 0.437, 0.6473], ["O", 0.7495, 0.628, 0.6108], ["O", 0.3021, 0.5165, 0.6312], ["O", 0.0333, 0.4412, 0.6598], ["Hf", 0.6056, 0.3891, 0.6992], ["Si", 0.2832, 0.9056, 0.9203], ["O", 0.1616, 0.1391, 0.9881], ["O", 0.2212, 0.6342, 0.7007], ["Hf", 0.7538, 0.9384, 0.875], ["O", 0.7628, 0.2339, 0.4745], ["O", 0.1187, 0.3053, 0.6089], ["O", 0.9037, 0.8474, 0.9768], ["O", 0.9071, 0.9639, 0.7792], ["O", 0.7296, 0.9939, 0.9376], ["O", 0.7632, 0.4048, 0.7228], ["O", 0.3611, 0.4104, 0.5298], ["O", 0.3436, 0.1786, 0.851], ["O", 0.1833, 0.034, 0.6889], ["O", 0.4433, 0.2767, 0.961], ["O", 0.5255, 0.0777, 0.4593], ["O", 0.0299, 0.7128, 0.8897], ["O", 0.1237, 0.1397, 0.4429], ["Si", 0.8135, 0.2951, 0.7437], ["Si", 0.9027, 0.6959, 0.873], ["Si", 0.7898, 0.7364, 0.6375], ["O", 0.8507, 0.6202, 0.753], ["Si", 0.7602, 0.6983, 0.7287], ["O", 0.8006, 0.2241, 0.5504], ["Si", 0.7005, 0.1166, 0.7081], ["O", 0.4631, 0.4697, 0.6797], ["O", 0.5778, 0.8794, 0.8737], ["Si", 0.6485, 0.2066, 0.8139], ["O", 0.7162, 0.919, 0.8147], ["O", 0.1766, 0.6719, 0.8329], ["O", 0.5971, 0.7534, 0.9404], ["O", 0.8163, 0.7948, 0.8888], ["Si", 0.3386, 0.7094, 0.7023], ["O", 0.5257, 0.5731, 0.6117], ["O", 0.7172, 0.8519, 0.6272], ["O", 0.466, 0.6816, 0.8787], ["O", 0.1603, 0.2898, 0.5347], ["O", 0.5595, 0.4384, 0.7545], ["O", 0.7781, 0.8277, 0.7434], ["Si", 0.8972, 0.587, 0.7955], ["O", 0.2243, 0.9155, 0.9625], ["Si", 0.6957, 0.9907, 0.6263], ["O", 0.8959, 0.3901, 0.4412], ["O", 0.8246, 0.7302, 0.4531], ["O", 0.0862, 0.9274, 0.6096], ["O", 0.0108, 0.1641, 0.8073], ["O", 0.9075, 0.0014, 0.8613], ["O", 0.5481, 0.1236, 0.911], ["O", 0.8489, 0.407, 0.9846], ["Si", 0.1055, 0.609, 0.4843], ["O", 0.4598, 0.5124, 0.8211], ["O", 0.2381, 0.5063, 0.782], ["Hf", 0.5281, 0.9322, 0.8128], ["O", 0.315, 0.8476, 0.7021], ["O", 0.3045, 0.0318, 0.9006], ["O", 0.0276, 0.9298, 0.4625], ["O", 0.5375, 0.5948, 0.516], ["Hf", 0.5327, 0.42, 0.5247], ["O", 0.9226, 0.7863, 0.6341], ["O", 0.0507, 0.1195, 0.7399], ["O", 0.2382, 0.6174, 0.9048], ["O", 0.6029, 0.216, 0.7058], ["O", 0.4571, 0.0339, 0.5297], ["O", 0.5676, 0.0951, 0.8079], ["Si", 0.0419, 0.2382, 0.769], ["Si", 0.6546, 0.1203, 0.9404], ["O", 0.0999, 0.8262, 0.6791], ["O", 0.6493, 0.4457, 0.5683], ["Si", 0.0566, 0.0946, 0.6908], ["O", 0.98, 0.6463, 0.502], ["O", 0.0891, 0.5531, 0.4412], ["O", 0.7766, 0.6927, 0.6825], ["O", 0.0269, 0.5412, 0.7935], ["Si", 0.7614, 0.5061, 0.8592], ["Si", 0.5213, 0.7332, 0.7597], ["O", 0.1909, 0.7202, 0.476], ["O", 0.7265, 0.3881, 0.8802], ["O", 0.5275, 0.7238, 0.8082], ["Si", 0.1237, 0.2155, 0.5725], ["O", 0.2124, 0.4567, 0.9608], ["Si", 0.5136, 0.7894, 0.9045], ["Si", 0.0148, 0.8836, 0.6468], ["Si", 0.1253, 0.195, 0.9463], ["O", 0.749, 0.6844, 0.5229], ["O", 0.8989, 0.8504, 0.518], ["O", 0.1499, 0.9048, 0.7508], ["O", 0.0917, 0.6583, 0.9826], ["O", 0.379, 0.3337, 0.7794], ["O", 0.9684, 0.0013, 0.6711], ["O", 0.8237, 0.1852, 0.7134], ["O", 0.57, 0.0049, 0.6065], ["Hf", 0.4633, 0.9244, 0.5709], ["O", 0.208, 0.1062, 0.5796], ["O", 0.5698, 0.4238, 0.4666], ["O", 0.8969, 0.6992, 0.8251], ["Si", 0.2949, 0.0506, 0.8521], ["Si", 0.7836, 0.2633, 0.8856], ["O", 0.3674, 0.9538, 0.8294], ["O", 0.2925, 0.9008, 0.5767], ["O", 0.3929, 0.3913, 0.892], ["Si", 0.7889, 0.1482, 0.5107], ["Si", 0.6084, 0.7117, 0.5184], ["O", 0.9196, 0.2618, 0.8783], ["O", 0.1585, 0.035, 0.8384], ["O", 0.1505, 0.453, 0.8529], ["Si", 0.2358, 0.3881, 0.5117], ["O", 0.0961, 0.9589, 0.5346], ["O", 0.625, 0.135, 0.9864], ["Si", 0.014, 0.3163, 0.6407], ["O", 0.745, 0.2439, 0.7821], ["Si", 0.4309, 0.5578, 0.6453], ["O", 0.2486, 0.3416, 0.4663], ["Si", 0.1493, 0.5414, 0.8162], ["Si", 0.2616, 0.3827, 0.7615], ["Si", 0.4941, 0.4021, 0.7929], ["O", 0.7219, 0.1737, 0.8543], ["O", 0.9058, 0.0727, 0.5041], ["O", 0.4042, 0.6801, 0.743], ["O", 0.702, 0.0344, 0.7471], ["O", 0.7518, 0.2151, 0.9286], ["Si", 0.1719, 0.9699, 0.5748], ["O", 0.5999, 0.7816, 0.4758], ["Si", 0.1664, 0.7063, 0.8791], ["Hf", 0.0132, 0.1256, 0.867], ["O", 0.3604, 0.882, 0.4496], ["Hf", 0.1941, 0.4894, 0.6737], ["O", 0.628, 0.6672, 0.7397], ["O", 0.6961, 0.0336, 0.671], ["O", 0.8544, 0.5714, 0.8866], ["Hf", 0.064, 0.9972, 0.787], ["O", 0.0477, 0.2208, 0.674], ["O", 0.2487, 0.3872, 0.7148], ["O", 0.211, 0.8363, 0.8879], ["Si", 0.8674, 0.1798, 0.5889], ["O", 0.6791, 0.0627, 0.5146], ["O", 0.0727, 0.0949, 0.9192], ["O", 0.8171, 0.4882, 0.816], ["O", 0.0275, 0.2913, 0.9553], ["O", 0.5237, 0.8728, 0.7589], ["Hf", 0.239, 0.4461, 0.9035], ["O", 0.1633, 0.5101, 0.5112], ["O", 0.6577, 0.5762, 0.9815], ["O", 0.5672, 0.3169, 0.8217], ["Si", 0.5232, 0.6195, 0.8409], ["Si", 0.8638, 0.7262, 0.4999], ["O", 0.4181, 0.6872, 0.6646], ["O", 0.4074, 0.8482, 0.927], ["Si", 0.9836, 0.9562, 0.5067], ["O", 0.9973, 0.1529, 0.573], ["O", 0.5404, 0.245, 0.516], ["O", 0.6524, 0.5897, 0.8539], ["O", 0.8899, 0.2796, 0.622], ["Si", 0.6566, 0.5162, 0.6091], ["O", 0.226, 0.2585, 0.9205], ["Si", 0.1893, 0.9012, 0.7052], ["O", 0.9458, 0.3261, 0.7561], ["O", 0.556, 0.7992, 0.5505], ["Si", 0.7736, 0.9383, 0.7706], ["Hf", 0.4017, 0.229, 0.9053], ["O", 0.1652, 0.2903, 0.7759], ["Si", 0.5485, 0.1115, 0.5056], ["O", 0.7996, 0.0654, 0.6048]]}, "definitions": "The barrier for holes is the channel's valence edge less the insulator's, and that for electrons is the insulator's conduction edge less the channel's. By our own rule, the glass's valence edge passes over one filled level for every 20 anions, which in oxides usually puts it 0.2 to 0.7 eV under the highest, and with nitrogen can put it further. Its conduction edge passes over up to as many empty levels that are spread over fewer than ten atoms.", "notes_on_the_results": {"caveats": ["The channel has next to no gap in this calculation, and any that the real one has would lower the barrier for electrons."]}, "run_times": ["r²SCAN and HSE06 on the channel's crystal in our DFT code (8 atoms): 55 s on 16 vCPUs (Intel Xeon).", "melt, quench and vibrations of the glass with PET-MAD, 6 runs (105 atoms): 878 to 936 s each on 4 vCPUs (Intel Xeon).", "r²SCAN relaxation of the glass in our DFT code, 6 runs (105 atoms): 92 to 231 s each on 16 vCPUs (AMD EPYC, Intel Xeon).", "levels of the glass in our DFT code, once with HSE06 and twice with dielectric-dependent PBE0, 6 runs (105 atoms): 227 to 608 s each on 16 vCPUs (AMD EPYC, Intel Xeon).", "melt and quench of the insulator on the channel with PET-MAD, 10 runs (254 atoms): 871 to 1,329 s each on 16 vCPUs (AMD EPYC, Intel Xeon).", "r²SCAN relaxation of the stack in our DFT code, 10 runs (254 atoms): 253 to 1,025 s each on 16 vCPUs (AMD EPYC, Intel Xeon)."]}